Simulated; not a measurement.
{"material": "amorphous Al₅₈Si₄₂ oxynitride with 50% N", "nominal_atomic_percent": {"Al": 24.49, "N": 28.89, "O": 28.89, "Si": 17.74}, "how_its_cells_were_made": "The learned potential PET-MAD-S 1.6 cooled 6 melts of about 99 atoms (starting temperature 3700 to 4200 K) at 81 to 93 K/ps, with its pressure corrected to DFT's, to 45% of their starting temperature, and then to 300 K in a few ps. VASP, in r²SCAN+rVV10 without spin, then relaxed each glass's atoms and volume at 0 K. Springs kept the hot anions from pairing. So fast a quench leaves more disorder than a real glass has, and the composition may really crystallise or unmix.", "cell": "Number 4 of 6. One cell's values scatter about the glass's.", "atoms_in_the_cell": {"Al": 24, "N": 30, "O": 29, "Si": 19}, "structure": {"method": "A learned potential's quench, last relaxed in r²SCAN+rVV10 by our DFT code.", "cubic_cell_side_angstrom": 10.372, "positions_angstrom": {"Al": [[5.53, 0.82, 4.84], [6.81, 2.16, 2.15], [9.68, 1.94, 7.39], [1.95, 3.13, 8.42], [8.71, 4.09, 4.02], [1.2, 5.25, 10.24], [1.14, 4.18, 5.88], [0.65, 8.8, 0.11], [10.21, 7.0, 8.35], [6.07, 5.62, 4.59], [3.39, 6.29, 9.2], [8.07, 7.19, 2.62], [1.6, 7.78, 6.08], [5.31, 7.25, 0.85], [7.62, 2.17, 9.56], [9.19, 4.11, 0.92], [7.49, 7.31, 7.25], [0.79, 2.01, 3.89], [0.63, 5.19, 3.28], [9.39, 4.67, 7.7], [1.48, 10.21, 2.44], [9.56, 6.95, 5.11], [4.21, 4.62, 6.61], [2.92, 6.15, 4.41]], "N": [[9.51, 7.95, 9.74], [6.0, 7.08, 5.92], [8.14, 3.57, 2.38], [6.49, 6.18, 2.9], [0.39, 3.46, 7.4], [6.72, 1.59, 5.97], [7.31, 9.14, 6.67], [5.78, 3.71, 1.63], [4.99, 5.47, 10.04], [3.37, 7.83, 5.08], [7.23, 4.28, 5.05], [3.12, 10.1, 3.31], [9.31, 0.65, 6.12], [0.09, 0.18, 1.04], [0.08, 0.79, 8.65], [4.09, 7.76, 2.21], [0.14, 3.64, 4.31], [0.6, 4.36, 1.49], [1.53, 2.45, 10.19], [5.8, 4.21, 7.4], [2.16, 2.03, 2.61], [2.17, 9.49, 9.35], [2.12, 6.77, 0.14], [2.83, 3.49, 6.44], [0.09, 0.25, 3.65], [5.63, 9.38, 4.28], [8.27, 5.78, 1.0], [9.13, 6.41, 6.85], [1.27, 5.93, 5.23], [7.2, 6.48, 8.82]], "O": [[1.45, 1.4, 5.4], [7.27, 3.88, 9.59], [6.51, 1.42, 0.37], [4.5, 2.77, 9.75], [2.1, 6.19, 2.84], [8.03, 7.81, 4.44], [2.51, 1.37, 7.79], [4.33, 5.16, 4.86], [10.1, 5.33, 9.22], [9.21, 2.47, 10.35], [5.22, 1.62, 3.24], [1.36, 9.7, 6.65], [4.03, 0.89, 1.11], [0.18, 8.45, 5.13], [3.9, 6.27, 7.37], [4.8, 0.13, 9.15], [9.0, 8.66, 2.26], [7.85, 1.04, 8.29], [4.39, 7.89, 9.74], [8.32, 3.3, 7.28], [7.95, 0.81, 2.51], [6.93, 7.92, 0.74], [4.04, 1.05, 5.63], [4.14, 8.85, 7.4], [1.42, 7.27, 7.73], [3.18, 4.11, 1.24], [2.44, 4.73, 9.02], [1.42, 8.54, 1.79], [9.38, 5.95, 3.6]], "Si": [[6.75, 8.51, 5.19], [0.17, 1.42, 10.2], [9.24, 10.24, 2.36], [6.99, 4.86, 1.94], [4.43, 7.57, 6.46], [0.18, 10.17, 5.39], [4.94, 1.29, 10.24], [4.12, 8.78, 3.66], [6.31, 5.02, 8.89], [1.48, 0.06, 8.14], [3.71, 1.17, 2.67], [2.82, 1.82, 6.21], [1.87, 3.15, 1.31], [6.91, 3.28, 6.38], [4.61, 4.01, 0.51], [7.73, 0.41, 6.76], [2.52, 7.31, 1.67], [8.07, 7.1, 10.22], [3.82, 9.21, 8.98]]}}, "density": {"method": "The volume that VASP's r²SCAN+rVV10 gave after the learned potential's quench.", "known_error": "It was 4% from the measured density (root mean square) in 45 oxide glasses and dense films.", "g_per_cm3": 3.07}, "thermal_conductivity": {"method": "Calculated by the harmonic theory of Allen and Feldman, in r²SCAN+rVV10 without spin, by our plane-wave PAW DFT code. That relaxed the cell's atoms again at its volume, to 0.003 eV/Å, and found its force constants by perturbation theory, at 500 eV and Γ. They were interpolated to 4×4×4 wavevectors, with the long-ranged forces of the Born charges. A mode's diffusivity sums its couplings to the others by the heat flux, and we gave that sum's delta function a Gaussian's standard deviation of 1.6 meV, which is four spacings of the lower half of the modes. The modes have Bose–Einstein statistics, and the structure is frozen at every temperature. Anharmonicity, the long free paths of sound waves, any electrons' heat and a film's interfaces are left out.", "known_error": "It usually reads low, and it failed its check on films. For about 55 bulk oxide glasses at room temperature, it gave a median 0.8 of the measured value, and 0.65 to 1.1 for eight in ten. About a quarter of those were measured as diffusivities, which we multiplied by our own heat capacities. For 19 oxide and nitride films the median was 0.8 too, but that range was 0.5 to 1.6, and it predicted the changes between one laboratory's films no better than assuming none. In–Zn and In–Ga–Zn oxides read 0.45 to 0.75, and no oxide of Hf or Zr could be checked. Other temperatures are nearly unchecked, and the cold values can be much lower still, as Si₃N₄'s was at 100 K.", "at_300_k_w_per_m_k": 1.39, "along_x_y_and_z_at_300_k_w_per_m_k": [1.4, 1.4, 1.38], "by_temperature_w_per_m_k": {"100 K": 0.513, "150 K": 0.831, "200 K": 1.08, "250 K": 1.26, "300 K": 1.39, "400 K": 1.57, "500 K": 1.68, "600 K": 1.75}}, "dielectric_response": {"method": "Perturbation theory in r²SCAN+rVV10 by our DFT code, on a shifted 2×2×2 mesh, with the ions' part from the harmonic modes at Γ. One soft mode can dominate that part in a cell.", "known_error": "These weren't themselves checked against measurements. In 356 oxide cells both constants were a median 2% above those of a method in VASP, whose static constant erred by about 25% against measured oxides. That one was 1.6 to 1.8 times too high for five of nine films with much La or Zr, and only 0.4 to 0.6 of the four highest measured constants, those of Nb₂O₅, SrTa₂O₆, LaLuO₃ and a bismuth borate.", "electronic_dielectric_constant": 3.46, "static_dielectric_constant": 9.85, "mean_born_charges_e": {"Al": 2.77, "N": -2.32, "O": -1.99, "Si": 3.2}}, "run_times": ["r²SCAN+rVV10 relaxation, perturbation theory with a field and Allen–Feldman sums in our DFT code (102 atoms): 358 s on 16 vCPUs (AMD EPYC)."]}